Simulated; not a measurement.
{"formula": "Zr6As2S", "space_group": "C2/m", "property": "Bader charges", "method": {"name": "r²SCAN, with Bader's analysis of the density", "program": "our DFT code", "known_error": "In our tests on over 100 crystals, our DFT code's and VASP's mean charges of an element differed by 0.01 e in the median, and by about 0.3 e at most, in perchlorates, where our DFT code's match a calculation with all the electrons."}, "notes": ["Sites are numbered by element in the order of the structure's list, and are given only where an element's atoms differ by 0.05 e or more.", "A Bader charge is not an oxidation state: in a salt it's usually smaller, and in an alloy it also counts how the atoms share the space.", "Our own script averages the atoms' charges, and gives any maximum of the density on a bond between two like atoms of a non-metal or metalloid to those atoms.", "Electrons between the atoms, as in an electride, count as an atom's unless the density has a maximum there."], "values": {"mean_charges_e": {"Zr": 0.9, "As": -1.84, "S": -1.73}, "charges_of_unlike_sites_e": {"Zr1": 0.92, "Zr2": 1.19, "Zr3": 0.6}, "mean_basin_volumes_Å3": {"Zr": 18.5, "As": 24.8, "S": 20.3}}, "structure": {"cell": {"a": 11.27, "b": 3.695, "c": 8.679, "beta": 90.68}, "sites": [["Zr", "4i", 0.058, 0, 0.7218], ["Zr", "4i", 0.3537, 0, 0.9438], ["Zr", "4i", 0.3584, 0, 0.558], ["As", "4i", 0.2544, 0, 0.2551], ["S", "2a", 0, 0, 0]], "relaxed_in": "r²SCAN", "starting_structure": "a calculated one from the Alexandria database"}, "ground_state": {"method": "r²SCAN", "program": "our DFT code", "energy_above_hull_meV_per_atom": 41, "magnetic_order": "none"}, "run_times": {"this_property": ["Our DFT code, r²SCAN single point with Bader charges (9 atoms, 588 k-points): 15 s on 16 vCPUs (AMD EPYC)."]}}